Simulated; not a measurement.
{"formula": "Ag2InBS4", "space_group": "I-4", "property": "band gap under pressure", "method": {"name": "r²SCAN, from cells of slightly less and more volume with the shape and atoms relaxed, at 0 K", "program": "dft", "known_error": "In our tests of r²SCAN on nine mostly stiff crystals without moments, the gap's dE/d ln V was on average 1.0 eV from the measured one and its dE/dP 7 meV per GPa, though a soft crystal's error per GPa can be many times that."}, "notes": ["The remaining notes are on the crystal's structure and ground state.", "r²SCAN puts Cu's and Ag's filled d levels too high, so such a compound's gap is typically 0.6 to 1.1 eV too narrow, and can close."], "values": {"gap_slope_with_pressure_meV_per_GPa": 44.3, "gap_slope_with_log_volume_eV": -3.29, "least_direct_gap_slope_with_log_volume_eV": -3.32, "hydrostatic_bulk_modulus_GPa": 74.2}, "structure": {"cell": {"a": 5.657, "c": 10.108}, "sites": [["Ag", "2a", 0, 0, 0], ["Ag", "2c", 0, 0.5, 0.25], ["In", "2b", 0, 0, 0.5], ["B", "2d", 0, 0.5, 0.75], ["S", "8g", 0.1993, 0.2954, 0.6437]], "relaxed_in": "r²SCAN", "starting_structure": "a calculated one, made by putting other elements into a structure from the Materials Project or the Crystallography Open Database and relaxing it with the learned potential PET-OMat"}, "ground_state": {"method": "r²SCAN", "program": "dft", "energy_above_hull_meV_per_atom": 23, "band_gap_eV": 1.46, "magnetic_order": "none"}, "notes_on_the_results": {"notes": ["With 2% less and more volume (steps of 0.02 in ln V), and the shape and atoms relaxed, the pressure changes by +1.55 and −1.41 GPa, which is a bulk modulus of 74.2 GPa. Each 1% of volume changes a by 0.31% and c by 0.38%.", "The r²SCAN gap changes by +66 meV when squeezed and by −65 meV when stretched, so dE/d ln V is −3.29 eV and dE/dP is 44.3 meV per GPa.", "The least direct gap changes by +67 meV when squeezed and by −66 meV when stretched, so its dE/d ln V is −3.32 eV and its dE/dP is 44.8 meV per GPa."]}, "run_times": {"this_property": ["r²SCAN relaxation in a fixed cell, 7 runs (8 atoms, 245 k-points): from 7 s (1 step) to 11 s (3 steps) on 16 vCPUs (AMD EPYC), summing to 61 s.", "r²SCAN single point with band energies, 3 runs (8 atoms, 4×4×4 k-mesh, bands at 46 k-points): 13 s each on 4 vCPUs (AMD EPYC), summing to 39 s.", "Together these used 19 vCPU-minutes."]}}